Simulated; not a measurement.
{"formula": "Ca2ZnAl", "space_group": "Fm-3m", "property": "orbital make-up of the electronic states", "method": {"name": "r²SCAN, with Löwdin's projections of the states", "program": "our DFT code", "known_error": "In our tests on 61 crystals, our DFT code and VASP agreed within 0.05 eV on a centre and 1 point on a share nine times in ten, but another choice of orbitals often changes a share by 10 to 60% of itself, and typically moves a centre by 0.1 eV, or by 0.3 for an early metal's d and 0.7 for a metal's p."}, "notes": ["Our DFT code projects the states on free atoms' orbitals, made orthogonal by Löwdin's method, and our own script averages over energy, so counts and shares are approximate.", "A shell's centre is the mean energy of the middle 80% of its filled states, over all its element's atoms, and its marks are the means around their 10% and 90% points. Its count includes its share of the bonds, so a formally empty shell has one too.", "In our tests against measurement (in arXiv:1505.05245 and arXiv:2007.11150), r²SCAN put the d states of Zn and Cd 1.6 to 3.2 eV too high.", "Energies are from the Fermi level, and states are counted down to −17 eV. A shell may have gaps between its marks, so its centre is a mean and needn't be a level. Weight in a distant band can pull a mark far out, and the centre too.", "Densities of states are of both spins, and are converged to about 5%, except beside narrow peaks and in dips. Those at the Fermi level are averaged over about 0.1 eV, so beside a steep edge they take in its tail.", "The rest of the states lies in shells that aren't named, such as most elements' outer s, or in no orbital, as between the atoms. Most metals' empty p shells aren't projected on, so their neighbours' counts and shares take in part of that weight.", "The empty d shell of Ca is projected on for the shares, and not for the counts.", "The d shell of Ca is wide enough to take in part of the neighbours' states, so its weight at the Fermi level can be too high."], "values": {"filled_shells": {"Zn 3d": {"electrons_per_atom": 10.0, "centre_eV": -7.15, "lower_mark_eV": -7.2, "upper_mark_eV": -7.1}, "Al 3p": {"electrons_per_atom": 3.4, "centre_eV": -1.15, "lower_mark_eV": -3.4, "upper_mark_eV": -0.3}}, "states_at_the_fermi_level_per_eV_per_atom": 0.53, "mean_states_per_eV_per_atom_in_ranges_from_the_fermi_level": {"−1.5 to 0 eV": 0.66, "−0.3 to 0 eV": 0.56, "0 to 0.3 eV": 0.52, "0 to 1.5 eV": 0.42}, "shares_at_the_fermi_level_percent": {"Al 3p": 41, "Ca 3d": 40, "the rest": 19}, "states_at_the_fermi_level_per_eV_per_atom_of_its_element": {"Ca 3d": 0.42, "Zn 3d": 0.008, "Al 3p": 0.89}}, "structure": {"cell": {"a": 7.392}, "sites": [["Ca", "8c", 0.25, 0.25, 0.25], ["Zn", "4a", 0, 0, 0], ["Al", "4b", 0.5, 0.5, 0.5]], "relaxed_in": "r²SCAN", "starting_structure": "a calculated one from the Alexandria database"}, "ground_state": {"method": "r²SCAN", "program": "our DFT code", "energy_above_hull_meV_per_atom": 64, "magnetic_order": "none"}, "notes_on_the_results": {"notes": ["Within 1.5 eV of the Fermi level the density of states, per eV and atom and averaged over about 0.1 eV, is highest (1.05) at −0.90 eV. It stays above half of that from −1.18 to −0.08 eV. Within 1.5 eV of the Fermi level it is lowest (0.25) at +0.45 eV.", "The remaining notes are on the crystal's structure and ground state.", "Another structure of this formula, one from Alexandria in space group Amm2, lies 21 meV per atom below the crystal."]}, "run_times": {"this_property": ["Our DFT code, r²SCAN single point with density of states, 2 runs (4 atoms, 8×8×8 k-mesh, 15×15×15 k-mesh for the density of states): 10 to 11 s each on 4 vCPUs (Intel Xeon).", "Of these, the runs added for the analysis of the shells (methods run: r²SCAN) used 40 vCPU-seconds.", "Of these, the runs added for the analysis of the Fermi level (methods run: r²SCAN) used 44 vCPU-seconds.", "A calculation may also rest on runs that weren't added for it."]}}